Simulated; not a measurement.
{"formula": "Cs2W3O9(TeO3)", "space_group": "P6_3", "property": "the elastic constants, and the bulk, shear and Young's moduli", "method": {"name": "small strains, starting from the crystal as relaxed in rVV10", "program": "VASP 6.6.1", "run_in": "rVV10", "as_run": ["VASP strained the relaxed crystal, in rVV10."], "by_quantity": ["bulk modulus: rVV10, Hill's mean"], "in_general": "The cell is strained slightly along each independent direction, its atoms are relaxed, and the elastic constants are read from the stresses, in the ground state's own method and magnetic order. The moduli are Hill's means for a dense polycrystal at 0 K. They say how a perfect crystal gives at first, and nothing of when it yields or breaks. Our DFT code, VASP or ABINIT gives the forces and stresses, and our own scripts fit the constants to them. Outside our DFT code they also relax the atoms, and they correct VASP's stress for its cutoff."}, "notes": ["VASP strained the relaxed crystal, in rVV10."], "values": {"bulk_modulus_in_GPa": 60, "shear_modulus_in_GPa": 32, "Young's_modulus_in_GPa": 81}, "structure": {"cell": {"a": 7.424, "c": 12.399}, "sites": [["Cs", "2b", "1/3", "2/3", 0], ["Cs", "2b", "1/3", "2/3", 0.3573], ["W", "6c", 0.1477, 0.3383, 0.6642], ["Te", "2a", 0, 0, 0.4233], ["O", "6c", 0.0892, 0.5481, 0.6274], ["O", "6c", 0.1223, 0.2489, 0.1742], ["O", "6c", 0.127, 0.8637, 0.4978], ["O", "6c", 0.1946, 0.3861, 0.8048]], "relaxed_in": "rVV10", "starting_structure": "a measured one from the Crystallography Open Database"}, "notes_on_the_results": {"notes": ["Elastic constants in GPa (atoms relaxed under strains of about 1%, x along a and y in the plane of a and b): C₁₁ = 155, C₁₂ = 60.5, C₁₃ = 32.8, C₃₃ = 58.2, C₄₄ = 21.9.", "A polycrystal, by Hill's mean: bulk modulus 60.4 GPa, shear modulus 31.6 GPa, Young's modulus 80.6 GPa, Poisson's ratio 0.28."]}, "run_times": {"this_calculation": ["The learned potential PET-OMat, finite-difference Hessian to precondition DFT's relaxation, 5 runs (36 atoms): 12 to 26 s each on 4 vCPUs (Intel Xeon), summing to 92 s.", "VASP, rVV10 relaxation in a fixed cell for the elastic constants, 5 runs (36 atoms, 48 k-points): from 7.7 min (3 steps) to 41 min (5 steps) on 32 vCPUs, summing to 1.9 h.", "Together these used 61 vCPU-hours."]}}